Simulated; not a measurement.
{"material": "amorphous Si₄₀Hf₃₂Ta₂₈ oxide", "family": "amorphous high-κ oxides", "design": {"base": "Hf", "second": "Ta", "second_percent": 28, "third": "Si", "third_percent": 40, "fourth": null, "fourth_percent": 0, "nitrogen": 0}, "nominal_atomic_percent": {"Hf": 10.19, "O": 68.15, "Si": 12.74, "Ta": 8.92}, "method": "One cell of this glass, which learned potentials quenched from the melt and DFT then relaxed. One cell's values scatter about the glass's. Springs kept the hot anions from pairing. So fast a quench leaves more disorder than a real glass has, and the composition may really crystallise or unmix. VASP then calculated the cells in r²SCAN+rVV10 at one k-point, without spin. A cell counts as relaxed if no force is over 0.15 eV/Å. A learned potential proposes how the ions follow a strain or a field, and directions in which it slides are pinned. That can leave one cell's modulus a fifth too high. The moduli are Voigt's averages, an upper bound. Neighbours are counted within 1.32 times the cation's usual distance to its three nearest anions, and their means are over the cations. The mean bond length averages each kind of bond's median. The formation energy is from the elements' crystals and molecules, whose runs had their own cutoff and k-meshes, with no correction. The electrons' responses are plain r²SCAN's. The spectrum is of independent electrons on a finer mesh, with the empty bands raised by HSE06's shift. Tauc's line is fitted where α is 30,000 to 200,000 per cm, and no gap is given where it ends well below the cells' lowest transitions. The index is at 633 nm, from ε∞ in a finite field, with that spectrum's dispersion.", "check_against_measurements": {"summary": "Against measurements on dense films and bulk glasses of oxides and oxynitrides, this method's mean error, and its root-mean-square error in a change, were: density 1% low and 5% (45 cases); Young's modulus 18% low and 21% (29 cases); index 1% high and 3% (34 cases); dielectric constant κ 3% low and 37% (76 cases); Tauc gap 13% low and 23% (31 cases, and 1 with no value). Over amorphous materials of all sorts, they were 1% high and 2% for 50 bond lengths, and 1% high and 13% for 53 coordination numbers. No formation energy or thermal conductivity was compared.", "properties": {"density": {"bar": "met", "least_change_taken_as_resolved": "12%"}, "Young's modulus": {"bar": "missed, with an error in a change of 21% (23% among films), against a bar of 11% and 64% for predicting no change", "least_change_taken_as_resolved": "26%"}, "refractive index": {"bar": "missed, with an error in a change of 4.1% among films, against a bar of 3.5% and 19% for predicting no change", "least_change_taken_as_resolved": "7%"}, "dielectric constant κ": {"bar": "missed, with an error in a change of 37% (45% among films), against a bar of 15% and 90% for predicting no change", "least_change_taken_as_resolved": "57%"}, "Tauc gap": {"bar": "missed, with an error in a change of 23%, against a bar of 9% and 39% for predicting no change", "least_change_taken_as_resolved": "26%"}, "mean bond length": {"bar": "missed, with an error in a change of 2.7% among films, against a bar of 2% and 22% for predicting no change", "least_change_taken_as_resolved": "4%"}, "mean coordination number": {"bar": "missed, with an error in a change of 13% (15% among films), against a bar of 10% and 69% for predicting no change", "least_change_taken_as_resolved": "17%"}}}, "atoms_in_the_cell": {"Hf": 10, "O": 69, "Si": 12, "Ta": 10}, "density_g_per_cm3": 5.751, "youngs_modulus_gpa": 79.512, "mean_coordination": 4.938, "mean_bond_length_angstrom": 1.89, "formation_energy_ev_per_atom": -3.157, "static_dielectric_constant": 10.608, "refractive_index": 1.818, "tauc_gap_ev": 5.158, "bulk_modulus_gpa": 47.59, "shear_modulus_gpa": 32.546, "electronic_dielectric_constant": 3.215, "hse06_gap_between_levels_at_gamma_ev": 5.107, "failures": [], "structure_from_the_learned_potential": {"cubic_cell_side_angstrom": 11.377, "positions_angstrom": {"Hf": [[10.215, 5.742, 1.431], [2.573, 0.197, 9.76], [4.431, 2.716, 10.979], [2.1, 7.782, 0.697], [6.827, 4.174, 2.994], [11.096, 6.559, 9.943], [8.618, 10.504, 1.303], [0.75, 1.941, 5.222], [3.525, 11.103, 5.69], [2.539, 7.931, 5.833]], "O": [[6.61, 6.276, 9.759], [6.719, 8.204, 6.552], [5.389, 9.244, 8.983], [8.197, 8.214, 8.88], [0.411, 8.46, 6.282], [0.836, 3.939, 5.146], [2.6, 1.379, 5.387], [6.803, 5.193, 4.901], [11.176, 5.728, 3.242], [8.465, 8.829, 2.342], [10.986, 8.177, 8.801], [10.414, 5.734, 5.854], [0.174, 1.536, 7.006], [3.925, 9.144, 6.762], [8.979, 7.14, 4.345], [0.7, 2.284, 0.532], [0.156, 7.246, 0.781], [2.365, 6.895, 7.527], [7.358, 11.319, 2.803], [2.833, 9.622, 9.271], [1.773, 7.176, 10.117], [8.287, 6.147, 2.133], [6.114, 2.427, 3.562], [1.997, 9.374, 1.963], [3.258, 3.886, 0.739], [5.316, 5.662, 6.973], [2.295, 9.741, 4.807], [7.244, 3.575, 1.15], [4.108, 8.243, 0.094], [11.168, 8.651, 3.577], [4.324, 10.807, 2.357], [9.242, 3.435, 6.673], [4.714, 0.662, 10.241], [6.892, 10.764, 0.219], [7.515, 3.84, 8.409], [4.959, 4.837, 2.553], [10.017, 3.752, 1.601], [9.587, 1.467, 8.65], [7.975, 6.127, 7.045], [4.239, 6.536, 9.348], [8.965, 3.445, 10.517], [4.981, 3.873, 9.543], [9.442, 8.32, 6.617], [11.376, 11.323, 4.812], [6.538, 7.515, 3.745], [0.153, 4.933, 11.267], [10.511, 10.541, 7.596], [2.311, 4.489, 3.16], [2.721, 2.279, 10.055], [7.002, 8.171, 11.247], [1.864, 0.312, 2.784], [2.943, 6.358, 1.618], [4.145, 7.101, 4.977], [6.849, 1.884, 10.608], [0.051, 3.056, 9.23], [8.899, 1.402, 0.862], [1.37, 6.565, 4.787], [10.229, 5.205, 8.759], [5.329, 1.447, 1.145], [10.544, 11.165, 2.07], [2.59, 11.235, 0.289], [3.801, 11.368, 7.778], [2.123, 4.865, 9.304], [8.696, 3.979, 3.971], [9.228, 9.487, 11.059], [11.189, 2.139, 3.412], [9.328, 6.822, 10.921], [0.684, 0.344, 9.292], [5.214, 0.058, 4.793]], "Si": [[10.913, 0.646, 8.183], [1.112, 5.071, 4.069], [7.997, 7.481, 3.053], [10.731, 8.978, 7.46], [8.068, 7.723, 7.344], [5.998, 0.602, 11.224], [2.672, 6.365, 8.999], [4.044, 9.789, 8.236], [8.017, 2.623, 0.126], [8.471, 8.177, 10.522], [2.827, 10.809, 1.805], [3.437, 4.887, 2.048]], "Ta": [[6.09, 4.998, 8.56], [8.762, 4.839, 5.595], [5.728, 0.651, 3.073], [5.412, 7.852, 10.273], [10.802, 7.34, 4.922], [0.488, 10.432, 3.348], [1.235, 3.555, 10.453], [5.891, 6.814, 5.472], [9.465, 3.436, 8.663], [10.663, 2.02, 1.694]]}}, "structure_relaxed_by_dft": {"cubic_cell_side_angstrom": 11.328, "positions_angstrom": {"Hf": [[10.144, 5.708, 1.402], [2.572, 0.168, 9.726], [4.48, 2.686, 10.927], [2.091, 7.784, 0.684], [6.818, 4.204, 2.936], [11.084, 6.517, 9.907], [8.624, 10.448, 1.308], [0.731, 1.975, 5.244], [3.521, 11.102, 5.662], [2.506, 7.92, 5.798]], "O": [[6.609, 6.235, 9.73], [6.685, 8.173, 6.483], [5.396, 9.208, 8.93], [8.154, 8.197, 8.838], [0.416, 8.439, 6.274], [0.856, 3.966, 5.167], [2.588, 1.413, 5.331], [6.761, 5.195, 4.856], [11.094, 5.692, 3.218], [8.475, 8.741, 2.301], [10.921, 8.135, 8.777], [10.379, 5.711, 5.844], [0.225, 1.532, 7.049], [3.935, 9.118, 6.682], [8.889, 7.06, 4.335], [0.712, 2.282, 0.582], [0.159, 7.214, 0.761], [2.371, 6.859, 7.474], [7.381, 11.231, 2.814], [2.821, 9.549, 9.177], [1.784, 7.164, 10.063], [8.178, 6.066, 2.124], [6.134, 2.434, 3.503], [1.99, 9.307, 2.035], [3.319, 3.845, 0.754], [5.28, 5.67, 6.919], [2.232, 9.756, 4.79], [7.097, 3.576, 1.061], [4.095, 8.252, 0.1], [11.053, 8.649, 3.583], [4.304, 10.754, 2.417], [9.229, 3.407, 6.62], [4.693, 0.594, 10.192], [6.902, 10.669, 0.209], [7.476, 3.797, 8.334], [4.947, 4.887, 2.585], [9.903, 3.727, 1.559], [9.53, 1.448, 8.643], [7.948, 6.088, 7.061], [4.243, 6.515, 9.301], [8.897, 3.455, 10.449], [4.953, 3.851, 9.468], [9.397, 8.284, 6.569], [11.291, 0.008, 4.83], [6.462, 7.522, 3.684], [0.158, 4.893, 11.243], [10.447, 10.502, 7.575], [2.294, 4.493, 3.14], [2.742, 2.239, 10.036], [7.0, 8.118, 11.226], [1.842, 0.341, 2.754], [2.92, 6.32, 1.545], [4.057, 7.056, 4.886], [6.794, 1.847, 10.531], [0.054, 3.017, 9.223], [8.832, 1.406, 0.851], [1.334, 6.581, 4.74], [10.225, 5.17, 8.711], [5.331, 1.376, 1.141], [10.503, 11.148, 2.085], [2.581, 11.079, 0.289], [3.788, 0.008, 7.737], [2.115, 4.844, 9.277], [8.657, 3.958, 3.945], [9.24, 9.439, 11.006], [11.112, 2.201, 3.435], [9.296, 6.767, 10.875], [0.662, 0.301, 9.322], [5.235, 0.101, 4.817]], "Si": [[10.869, 0.636, 8.198], [1.091, 5.072, 4.049], [7.931, 7.429, 3.025], [10.677, 8.943, 7.439], [8.013, 7.692, 7.307], [5.986, 0.537, 11.16], [2.677, 6.335, 8.95], [4.056, 9.746, 8.17], [7.954, 2.618, 0.1], [8.457, 8.135, 10.479], [2.82, 10.737, 1.83], [3.438, 4.879, 2.041]], "Ta": [[6.074, 4.986, 8.5], [8.711, 4.832, 5.565], [5.753, 0.645, 3.074], [5.407, 7.828, 10.242], [10.714, 7.328, 4.919], [0.51, 10.403, 3.405], [1.252, 3.516, 10.436], [5.808, 6.805, 5.402], [9.433, 3.416, 8.606], [10.603, 1.997, 1.715]]}}, "run_times": ["melt and quench on the learned potential PET-MAD-S 1.6 (with VASP's single points, to correct its pressure), 6 runs (97 to 101 atoms): 7,497 to 9,800 s each on 4 vCPUs (AMD EPYC).", "r²SCAN+rVV10 relaxation in VASP, 6 runs (97 to 101 atoms): 288 to 927 s each on 16 vCPUs (AMD EPYC, Intel Xeon).", "r²SCAN response to a field in VASP, 4 runs (97 to 101 atoms): 1,549 to 2,278 s each on 16 vCPUs (AMD EPYC, Intel Xeon).", "r²SCAN+rVV10 force constants in VASP, 4 runs (97 to 101 atoms): 482 to 848 s each on 16 vCPUs (AMD EPYC, Intel Xeon).", "r²SCAN+rVV10 elastic constants in VASP, 6 runs (97 to 101 atoms): 674 to 1,284 s each on 16 vCPUs (AMD EPYC, Intel Xeon).", "HSE06 levels in VASP, 4 runs (97 to 101 atoms): 158 to 274 s each on 16 vCPUs (AMD EPYC, Intel Xeon).", "r²SCAN optical spectrum in VASP, 4 runs (97 to 101 atoms): 344 to 970 s each on 16 vCPUs (AMD EPYC, Intel Xeon).", "r²SCAN response to a field in VASP (again, by damped steps, as the Born charges had missed their sum rule), 2 runs (97 to 101 atoms): 1,458 to 1,777 s each on 16 vCPUs (AMD EPYC)."]}